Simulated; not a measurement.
{"material": "amorphous AlN", "defect": "Sc in place of Al", "method": "These results are calculated by density functional theory, in the hybrid HSE06 unless a key names another functional. The film is modelled by 6 periodic cells, with no surface, which were chosen from 12 for a low energy and a wide gap. First the learned potential PET-MAD-S 1.6 quenched them from the melt at about 100 K/ps, with springs to keep hot anions from pairing. r²SCAN then aged each by keeping whichever of over 100 local disturbances lowered it, and r²SCAN+rVV10 relaxed it to zero stress. Plain r²SCAN then relaxed its atoms once more. Each site is a random Al atom of a cell. The film only relaxes about the defect, and isn't melted or annealed with it, so an impurity that was there during growth may be bonded otherwise. Our plane-wave PAW DFT code relaxed each charge at fixed volume and spin, first in r²SCAN (500 eV) from distorted starts and from the neighbouring charges' structures, and then in HSE06 (450 eV) from the best of those, at the k-point (¼, ¼, ¼), with Γ too for the band edges. Spin–orbit coupling and zero-point motion are left out. Charged cells have Kumagai and Oba's correction, and vertical levels that of Gake et al., both in our own code, with the film's dielectric constants from perturbation theory in r²SCAN, at Γ in one to three of its cells.", "known_error": "In our tests, mostly on vacancies, H and main-group guests in oxides and nitrides, a site's thermodynamic level in HSE06 moved by 0.05 eV in VASP at the same structures (root mean square), by 0.2 in a cell four times as large, and by 0.2 with 60% more starts, which moved a mean of six sites by 0.1. Most hardly moved, and a few by 1 eV or more. Those starts moved HSE06's vertical levels by 0.4 eV, and formation energies in both HSE06 and r²SCAN by 0.2, apart from two sites in Si₃N₄. Where we compared them, HSE06's gaps of such cells lay from about 1.5 eV under measured ones (SiO₂ and AlN) to about 1 over (Nb₂O₅), so whether a level near an edge is in a real film's gap isn't settled.", "check_against_measurements": "We found no measured level of an identified defect in an amorphous nitride. In HSE06, eleven vertical levels in amorphous oxides were 0.9 eV from measured absorption, photoemission and detrapping energies (root mean square), which misses our bar of 0.6, though an absorption also has the attraction that these leave out. The error in a change was 1.2 eV, against 2.1 for predicting none. HSE06's thermodynamic levels in two silicate glasses failed against redox potentials in melts: under 80% of pairs were in order, and changes were worse than predicting none. A melt compensates each charge and these cells don't, and the errors follow the defect's charge, by about 1 eV for each unit.", "definitions": "A level is the Fermi level at which two relaxed charges are equal in energy, whatever barrier lies between them. A vertical level keeps the atoms of its first charge, and has no attraction between electron and hole. Each method's edges are its own highest filled and lowest empty levels of the same cell with nothing added. They can be tail states, and they and the film's own traps can lie on the miscoordinated atoms that a fast quench leaves. U is the level at which a charge gains an electron less that at which it loses one. It is given only at sites where every carrier is on or beside the defect, and the spin on the Sc changes in both steps with no bond between anions made or broken, so its mean needn't be the difference of the mean levels. A carrier counts as spread if under about half of it lies in a sphere of 15 atoms' volume. So small a cell can't hold a shallow, hydrogen-like state. A state with no unpaired electron is spin-restricted. Each method has its own state of each charge, which is the lowest that it found, except that one with a spread carrier has to be 0.7 eV lower to count, and one with a carrier trapped elsewhere 0.5 eV. Charges that weren't tried can be lower, as the film itself can trap further carriers. A bond is any contact within 0.45 Å of the covalent radii's sum that no third atom bridges at over 80°. Formation energies have the Fermi level at the method's own valence edge, and exchange atoms with hcp Sc and fcc Al. They leave out what the glass itself gained, where undoing the defect shows a gain. If the Sc held all the change, its formal valence would be the charge plus 3. An atom's spin or share is that in its Voronoi cell.", "charges_tried": ["+1", "0", "−1"], "site": "3 of 6", "place_angstrom": [0.81, 7.41, 4.49], "bonds_of_the_Al_that_was_there_in_r2scan": "N at 1.83, N at 1.88, N at 1.89, N at 1.92 Å", "the_host_cells_atoms_by_number_of_bonds_in_r2scan": {"Al": {"4": 52, "5": 2}, "N": {"3": 3, "4": 48, "5": 3}}, "structure_before_relaxing_made_from_the_r2scan_host": {"lattice_angstrom": [[10.705, 0.008, -0.05], [0.007, 10.596, -0.036], [-0.052, -0.034, 10.426]], "positions_angstrom": {"Al1": [0.18, 5.6, 6.19], "Al2": [9.74, 8.95, 0.03], "Al3": [8.64, 6.79, 5.51], "Al4": [7.85, 10.58, 8.71], "Al5": [9.98, 5.23, 3.28], "Al6": [3.62, 3.82, 0.92], "Al7": [7.0, 4.4, 2.62], "Al8": [1.84, 9.58, 0.05], "Al9": [10.07, 8.92, 7.12], "Al10": [5.59, 8.86, 8.34], "Al11": [6.46, 2.64, 7.84], "Al12": [5.96, 7.33, 3.9], "Al13": [3.19, 8.7, 2.7], "Al14": [0.47, 6.68, 9.17], "Al15": [4.3, 9.15, 5.43], "Al16": [2.91, 1.41, 4.51], "Al17": [7.41, 5.04, 7.98], "Al18": [2.12, 4.31, 3.84], "Al19": [-0.01, 2.29, 3.28], "Al20": [10.33, 1.39, 9.77], "Al21": [5.8, 7.03, 6.64], "Al22": [6.03, 1.78, 0.34], "Al23": [1.86, 9.56, 5.66], "Al24": [9.73, 3.55, 8.34], "Al25": [4.44, 5.4, 8.62], "Al26": [6.27, 4.8, 10.29], "Al27": [8.94, 8.24, 2.96], "Al28": [2.64, 1.92, 9.81], "Al29": [7.32, 9.58, 5.58], "Al30": [3.19, 8.3, 8.06], "Al31": [1.85, 4.06, 8.41], "Al32": [8.57, 0.94, 3.85], "Al33": [0.53, 4.23, 0.77], "Al34": [9.81, 0.95, 6.47], "Al35": [3.13, 6.24, 6.01], "Al36": [1.28, 0.94, 7.89], "Al37": [5.68, 10.45, 3.06], "Al38": [5.76, 1.91, 4.73], "Al39": [8.4, 3.54, 5.39], "Al40": [3.64, 7.24, 0.07], "Al41": [3.62, 3.23, 6.63], "Al42": [4.62, 9.96, 0.2], "Al43": [8.93, 6.2, 0.75], "Al44": [4.25, 5.97, 2.02], "Al45": [0.58, 10.03, 2.76], "Al46": [4.13, 0.78, 7.37], "Al47": [8.62, 3.26, 1.11], "Al48": [0.91, 7.22, 1.64], "Al49": [5.06, 4.71, 4.13], "Al50": [3.23, 1.11, 2.06], "Al51": [6.83, 8.67, 0.51], "Al52": [8.11, 7.39, 8.66], "Al53": [8.48, 0.32, 1.46], "N54": [9.85, 3.17, 10.23], "N55": [0.58, 10.27, 6.71], "N56": [6.72, 3.4, 0.99], "N57": [0.59, 3.99, 2.74], "N58": [9.0, 1.91, 2.27], "N59": [4.45, 5.41, 0.15], "N60": [7.79, 5.81, 9.69], "N61": [6.46, 10.6, 1.27], "N62": [7.19, 8.9, 9.14], "N63": [4.9, 6.19, 5.27], "N64": [6.61, 1.32, 9.07], "N65": [4.46, 1.24, 3.45], "N66": [10.4, 7.02, 3.04], "N67": [0.54, 9.0, 1.15], "N68": [2.75, 3.11, 5.08], "N69": [5.2, 2.13, 6.54], "N70": [2.11, 7.81, 9.44], "N71": [4.82, 8.82, 3.64], "N72": [5.82, 8.92, 6.45], "N73": [8.43, 8.01, 1.15], "N74": [1.66, 8.97, 3.89], "N75": [5.11, 8.23, 0.43], "N76": [7.69, 7.96, 4.39], "N77": [6.9, 0.4, 4.43], "N78": [9.37, 5.09, 5.05], "N79": [5.91, 5.89, 2.78], "N80": [3.18, 10.01, 1.32], "N81": [4.1, 2.0, 0.57], "N82": [2.02, 3.67, 10.25], "N83": [10.42, 1.91, 7.93], "N84": [4.74, 7.16, 8.19], "N85": [9.12, 0.07, 10.19], "N86": [3.3, 0.11, 5.81], "N87": [2.81, 7.11, 1.82], "N88": [0.28, 5.02, 7.99], "N89": [6.64, 3.56, 4.31], "N90": [1.51, 1.14, 3.07], "N91": [8.14, 3.51, 7.27], "N92": [2.87, 8.1, 6.28], "N93": [10.35, 7.49, 5.97], "N94": [7.57, 6.6, 7.03], "N95": [9.39, 10.05, 2.99], "N96": [3.17, 4.89, 7.42], "N97": [8.66, 4.9, 2.04], "N98": [3.66, 4.38, 2.74], "N99": [1.35, 0.59, 9.76], "N100": [5.85, 4.27, 8.54], "N101": [9.58, 2.03, 4.94], "N102": [4.12, 9.98, 8.68], "N103": [2.76, 2.12, 7.95], "N104": [9.89, 8.01, 8.79], "N105": [0.11, 6.04, 0.43], "N106": [8.57, 10.18, 6.89], "N107": [1.65, 5.79, 4.98], "Sc108": [0.81, 7.41, 4.49]}}, "gap_in_hse06_ev": 3.42, "gap_in_r2scan_ev": 2.65, "levels": [{"charges": "+1/0", "above_valence_edge_in_hse06_ev": 0.54, "below_conduction_edge_in_hse06_ev": 2.89, "above_valence_edge_in_r2scan_ev": 0.04, "notes_on_hse06": ["Here a carrier lies mainly on the film's atoms beyond the defect's first neighbours at charge +1, in a trap that the film has anyway or that the defect made."]}, {"charges": "0/−1", "above_valence_edge_in_hse06_ev": 3.39, "below_conduction_edge_in_hse06_ev": 0.04, "above_valence_edge_in_r2scan_ev": 2.67, "notes_on_hse06": ["Here a carrier lies mainly on the film's atoms beyond the defect's first neighbours at charge −1, in a trap that the film has anyway or that the defect made."]}], "states_in_hse06": [{"charge": "+1", "unpaired_electrons": 1, "carriers": "some trapped elsewhere in the film", "lowest_of_the_charges_tried_at_fermi_levels": "below 0.54 eV", "formation_energy_in_r2scan_ev": 0.1, "correction_included_in_hse06_ev": 0.31, "bonds_of_the_added_Sc": "N at 2.02, N at 2.05, N at 2.07, N at 2.07, N at 2.52 Å", "atoms_with_most_spin": [{"atom": "N75", "spin": 0.76, "from_the_added_atom_angstrom": 6.0, "bonds": "Al at 1.85, Al at 1.87, Al at 1.91 Å"}], "other_minima": [{"uncorrected_energy_over_this_in_hse06_ev": 0.44, "unpaired_electrons": 1}, {"uncorrected_energy_over_this_in_hse06_ev": 1.13, "unpaired_electrons": 1, "carriers": "on or beside the defect"}], "unpaired_electrons_tried_in_either_method": [1], "starts": {"HSE06": 3, "r²SCAN": 9}, "largest_force_ev_per_angstrom": 0.021, "relaxed_positions_of_atoms_that_moved_over_0.15_angstrom": {"Al16": [3.06, 1.5, 4.45], "Al23": [1.9, 9.71, 5.6], "Al41": [3.76, 3.26, 6.69], "Al42": [4.63, 10.16, 0.02], "Al49": [4.88, 4.51, 4.17], "N68": [3.3, 3.28, 4.94], "N74": [1.79, 9.17, 3.81], "N75": [5.08, 8.33, 0.32], "N93": [10.27, 7.42, 6.08], "N98": [3.59, 4.35, 2.61], "N107": [1.63, 5.58, 5.07], "Sc108": [0.95, 7.45, 4.59]}}, {"charge": "0", "unpaired_electrons": 0, "lowest_of_the_charges_tried_at_fermi_levels": "above 0.54 eV and below 3.39 eV", "formation_energy_in_r2scan_ev": 0.14, "bonds_of_the_added_Sc": "N at 2.02, N at 2.05, N at 2.06, N at 2.07, N at 2.51 Å", "unpaired_electrons_tried_in_either_method": [0], "starts": {"HSE06": 1, "r²SCAN": 9}, "largest_force_ev_per_angstrom": 0.019, "relaxed_positions_of_atoms_that_moved_over_0.15_angstrom": {"Al16": [3.06, 1.49, 4.47], "Al23": [1.91, 9.71, 5.6], "Al41": [3.76, 3.24, 6.7], "Al49": [4.89, 4.53, 4.16], "N68": [3.3, 3.27, 4.95], "N74": [1.79, 9.18, 3.81], "N75": [5.11, 8.3, 0.28], "N107": [1.64, 5.58, 5.09], "Sc108": [0.97, 7.45, 4.59]}}, {"charge": "−1", "unpaired_electrons": 1, "carriers": "some trapped elsewhere in the film", "lowest_of_the_charges_tried_at_fermi_levels": "above 3.39 eV", "formation_energy_in_r2scan_ev": 2.81, "correction_included_in_hse06_ev": 0.06, "bonds_of_the_added_Sc": "N at 2.02, N at 2.02, N at 2.06, N at 2.07, N at 2.55 Å", "atoms_with_most_spin": [{"atom": "Al49", "spin": 0.33, "from_the_added_atom_angstrom": 5.0, "bonds": "N at 1.90, N at 1.99, N at 2.04, N at 2.21 Å"}, {"atom": "Al41", "spin": 0.17, "from_the_added_atom_angstrom": 5.3, "bonds": "N at 1.82, N at 1.93, N at 1.97, N at 2.03 Å"}], "other_minima": [{"uncorrected_energy_over_this_in_hse06_ev": 0.46, "unpaired_electrons": 1}], "unpaired_electrons_tried_in_either_method": [1], "starts": {"HSE06": 2, "r²SCAN": 8}, "largest_force_ev_per_angstrom": 0.023, "relaxed_positions_of_atoms_that_moved_over_0.15_angstrom": {"Al18": [2.1, 4.17, 3.89], "Al41": [3.57, 3.24, 6.44], "Al49": [5.08, 4.69, 4.3], "N68": [2.33, 2.86, 5.16], "N74": [1.77, 9.19, 3.84], "N75": [5.12, 8.3, 0.28], "N90": [1.49, 1.18, 2.92], "N107": [1.7, 5.61, 5.06], "Sc108": [0.97, 7.44, 4.57]}}]}